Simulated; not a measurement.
{"formula": "MgB2C2", "space_group": "Cmce", "property": "point defect", "of": {"defect": "C vacancy", "site": ["C", "8f", 0, 0.0795, 0.7696]}, "method": {"name": "r²SCAN supercell at one k-point, searched from several starting structures in PBEsol, corrected for its size, and set against HSE06's band edges", "program": "VASP 6.6.1, with our DFT code for the band edges and the permittivity, and pydefect 0.10.1 for the correction", "known_error": "Seven anion vacancies' levels were 0.6 eV from measured ones on average; formation energies were 0.5 eV off for Schottky and Frenkel pairs, nearly all in halides, and a like calculation of neutral oxygen vacancies was 0.8 eV off."}, "notes": ["The remaining notes are on the crystal's structure and ground state.", "The gap in r²SCAN is typically 20 to 30% too narrow, by our tests."], "caution": "Some of these results are doubtful; see the notes after them.", "structure": {"cell": {"a": 10.881, "b": 9.429, "c": 7.413}, "sites": [["Mg", "8d", 0.1523, 0, 0], ["Mg", "8f", 0, 0.221, 0.4893], ["B", "8e", 0.25, 0.0941, 0.25], ["B", "8f", 0, 0.0883, 0.2242], ["B", "16g", 0.1278, 0.1592, 0.7448], ["C", "8e", 0.25, 0.4267, 0.25], ["C", "8f", 0, 0.0795, 0.7696], ["C", "16g", 0.1245, 0.1746, 0.2238]], "relaxed_in": "r²SCAN", "starting_structure": "a calculated one from the Materials Project"}, "values": {"host_band_gap_eV": 1.89, "stable_charges": [2, 1, 0], "further_charges_may_be_stable": true, "transition_levels": [{"charges": "+2/+1", "above_valence_band_eV": 0.92, "below_conduction_band_eV": 0.97}, {"charges": "+1/0", "above_valence_band_eV": 1.29, "below_conduction_band_eV": 0.6}], "formation_energy_with_fermi_level_at_valence_band_top_eV": {"+3": 1.8, "+2": 1.55, "+1": 2.47, "0": 3.76}, "formation_energy_with_fermi_level_in_mid_gap_eV": 3.42, "growth_for_these_energies": {"favours_the_defect": "most", "chemical_potentials_from_elements_at_0_K_eV": {"C": -0.29}, "in_equilibrium_with": ["solid MgB₂ from the Materials Project"]}, "opposite_growth": {"chemical_potentials_from_elements_at_0_K_eV": {"C": 0.0}, "in_equilibrium_with": ["elemental C"], "adds_to_formation_energy_eV": 0.29}, "unpaired_electrons": {"+2": 0, "+1": 1, "0": 0}, "capture_of_a_carrier": {"charge_before": 2, "captures": "electron", "zero_phonon_line_eV": 0.97, "relaxation_energy_eV": 0.18, "mean_phonon_energy_meV": 76, "huang_rhys_factor": 2.4, "classical_barrier_to_nonradiative_capture_eV": 0.85, "emission_peak_if_radiative_eV": 0.79, "emission_width_at_300_K_eV": 0.29}}, "ground_state": {"method": "r²SCAN", "program": "our DFT code", "energy_above_hull_meV_per_atom": 0, "magnetic_order": "none"}, "notes_on_the_results": {"notes": ["Charges from +4 to 0 were calculated, in a supercell of 120 atoms whose images lie 10.3 Å apart. There, at one mean-value k-point, away from Γ, VASP relaxed 13 defect structures with PBEsol, and then, with r²SCAN, the best at each charge that the defect held. A relaxation stops, often at its first step in the second functional, once it is predicted to gain under 4 meV more in the first or 8 meV in the second, and that gain is counted. One that runs out of steps may have up to 50 meV left. The size correction (after Kumagai and Oba) uses a static permittivity of 9.4 to 14.5 by axis. Of three sites it is on the one that is lowest at a charge of +4, by 0.02 and 0.21 eV in PBEsol. Its other charges were started only there, and on another site its levels may differ.", "Aligned by the mean electrostatic potential, HSE06's valence-band top lies 0.53 eV below r²SCAN's, and its conduction-band bottom 0.06 eV above r²SCAN's, whose gap is 1.31 eV with the supercell's settings. Unless it is said below, a deep level stays put while those edges move, so its depth changes by that edge's shift.", "At a charge of +2, its 3 nearest B (at first 1.59 Å away) move about 0.2 Å outwards. At a charge of +1, with one unpaired electron and 32% of the atoms' spin on three B, its 3 nearest B (at first 1.59 Å away) move about 0.15 Å outwards. At a charge of 0, its 3 nearest B (at first 1.59 Å away) move about 0.05 Å outwards.", "At a charge of +2 the defect can capture an electron from the conduction-band bottom, which frees 0.97 eV. The atoms then move, by 0.8 amu^½ Å in mass-weighted distance, and give 0.18 eV to phonons, so the emission peaks at 0.79 eV. Of that relaxation, 0.07 eV is the correction for the cell's size, mostly for the ions' polarisation beyond it. The motion and its forces are only those within the cell. By the forces that set off that motion, the phonons' mean energy is 76 meV, and so the Huang–Rhys factor is 2.4. That makes the band 0.28 eV wide at half its height in the cold, and 0.29 eV at 300 K. The two states' parabolas cross 0.85 eV up, which is the classical barrier to capture without light. Any error in HSE06's gap passes into these energies. Stiff modes rule the phonons' mean energy, so the Huang–Rhys factor is a lower bound. In our tests in GaN, this method's emission peaks were 0.15 to 0.9 eV too low.", "No run was made at a negative charge, since the search stops where PBEsol shows no level of the defect's own for more electrons, so such a state isn't ruled out."]}, "run_times": {"this_property": ["Our DFT code, r²SCAN single point (40 atoms, 32 k-points): 12 s on 4 vCPUs (AMD EPYC).", "Our DFT code, HSE06 single point with band energies (40 atoms, 48 k-points, bands at 3 k-points): 4.1 min on 16 vCPUs (AMD EPYC).", "Our DFT code, r²SCAN single point with band energies (40 atoms, 48 k-points, bands at 4 k-points): 7 s on 16 vCPUs (AMD EPYC).", "Our DFT code, r²SCAN DFPT Γ-point phonons, permittivity and Born charges with their ground state (40 atoms, 72 k-points, further k-points of its own for the field's response): 3.1 min on 16 vCPUs (AMD EPYC).", "pydefect, finite-size charge corrections, 15 runs: 2 to 3 s each on 4 vCPUs, summing to 34 s.", "Its runs, timed or not, include those on the perfect crystal, and any on an element, but not those behind its hull of competing phases."]}}